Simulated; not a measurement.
{"formula": "BaCaAu2As2", "space_group": "P-3m1", "property": "relaxed structure and formation energy", "method": {"name": "r²SCAN", "program": "dft", "known_error": "On compounds other than oxides and halides in our tests, it missed measured formation enthalpies by 0.06 eV per atom and volumes by 1.6% on average. Its competing phases and elements may have used any of our builds. Put on one zero, their energies agreed within 0.13 meV per atom in nine of ten, but about one magnetic run in fifty ended in another state."}, "notes": ["A learned potential took the relaxation's first steps, and DFT finished it. No distortion of lower symmetry was looked for, except any that an order of spins or orbitals brings, so the crystal may be unstable against one.", "The values with spin–orbit coupling rest on a further run, with no atom moved. All the others leave it out.", "The hull is built from a list of measured and predicted phases of these elements, in the same method. Most of those were relaxed by a learned potential and then loosely by DFT, which in a few left the potential's cell as it was.", "In our tests the cohesive energies of 22 transition metals missed by 0.4 eV per atom on average, and a compound carries its elements' errors in proportion.", "The states at the Fermi level are averaged over about 0.1 eV.", "The formation energy is relative to bcc Ba, fcc Ca, fcc Au and black As (not its usual form).", "Our list of phases has no other structure of this formula, so none was compared."], "values": {"formation_energy_eV_per_atom": -1.043, "energy_above_hull_meV_per_atom": 0, "cohesive_energy_eV_per_atom": 3.83, "band_gap_eV": 0.0, "states_at_fermi_level_per_eV_per_atom": 0.04, "unenhanced_sommerfeld_coefficient_mJ_per_K2_per_mol_of_atoms": 0.08, "density_g_per_cm3": 8.06, "volume_Å3_per_atom": 24.76, "magnetic_order": "none", "formation_energy_with_spin_orbit_eV_per_atom": -1.048, "band_gap_with_spin_orbit_eV": 0.0, "states_at_fermi_level_with_spin_orbit_per_eV_per_atom": 0.04, "dimensions_of_bonding": 3, "is_polar": false, "nearest_neighbours_Å": {"Au–As": 2.6, "Ca–Au": 3.18, "Ba–As": 3.44}, "neighbours": {"Ba": "6 As at 3.44 Å [BaAs₆ octahedron, angles 81 to 99°]", "Ca": "6 Au at 3.18 Å and 6 As at 3.27 Å [CaAs₆ octahedron, angles 87 to 93°]", "Au": "3 As at 2.60 Å and 3 Ca at 3.18 Å [AuAs₃ trigonal plane]", "As": "3 Au at 2.60 Å, 3 Ca at 3.27 Å and 3 Ba at 3.44 Å"}, "shortest_distances_of_other_pairs_Å": {"Ba–Au": 3.54}, "lowest_mixture_of_other_formulas": [{"formula": "BaAuAs", "space_group": "P6_3/mmc", "share_of_atoms": 0.5, "formation_energy_eV_per_atom": -1.085, "structure_is_from": "the Materials Project"}, {"formula": "CaAuAs", "space_group": "P6_3/mmc", "share_of_atoms": 0.5, "formation_energy_eV_per_atom": -0.992, "structure_is_from": "the Materials Project"}], "energy_above_that_mixture_meV_per_atom": -4}, "structure": {"cell": {"a": 4.491, "c": 8.504}, "sites": [["Ba", "1a", 0, 0, 0], ["Ca", "1b", 0, 0, 0.5], ["Au", "2d", "1/3", "2/3", 0.2829], ["As", "2d", "1/3", "2/3", 0.7337]], "relaxed_in": "r²SCAN", "before_relaxation": {"source": "a calculated one from the Open Quantum Materials Database", "space_group": "P-3m1", "cell": {"a": 4.525, "c": 8.443}, "sites": [["Ba", "1a", 0, 0, 0], ["Ca", "1b", 0, 0, 0.5], ["Au", "2d", "1/3", "2/3", 0.2848], ["As", "2d", "1/3", "2/3", 0.7334]]}}, "notes_on_the_results": {"notes": ["Through its 6 As, Ba shares faces with 2 Ca, edges with 6 Ba and 6 Au, and corners with 12 Ca and 6 Au. Through its 6 As, Ca shares faces with 2 Ba, edges with 6 Ca and 6 Au, and corners with 12 Ba and 6 Au. Through its 3 As, Au shares edges with 3 Ba and 3 Ca, and corners with 3 Ba, 3 Ca and 6 Au (Au–As–Au 120°).", "The relaxed crystal is itself among the listed phases, one from OQMD.", "No lower state came from starting with parallel spins.", "It has no gap, as the valence and conduction bands overlap, by at least 0.26 eV.", "With spin–orbit coupling it has no gap, as the valence and conduction bands overlap by at least 0.20 eV. Without it there is none, as they overlap by at least 0.26 eV. The two overlaps come from different k-points, so a change in them needn't all be the coupling's."]}, "run_times": {"relaxation_and_ground_state": ["The learned potential PET-MAD, first guess at the structure, which DFT may not use (6 atoms): 13 s on 4 vCPUs (AMD EPYC).", "r²SCAN single point, 6 runs (6 atoms): from 8 s (75 k-points, spin-polarised) to 14 s (726 k-points) on 4 vCPUs (AMD EPYC), summing to 66 s.", "r²SCAN relaxation, 2 runs (6 atoms): 11 s (196 k-points, 4 steps) and 14 s (375 k-points, 3 steps) on 4 vCPUs (AMD EPYC).", "r²SCAN single point with band energies, 3 runs (6 atoms, 375 k-points): from 15 s (bands at 47 k-points) to 17 s (bands at 66 k-points) on 4 vCPUs (AMD EPYC), summing to 48 s.", "r²SCAN single point with band energies (6 atoms, 375 k-points, bands at 587 k-points): 12 s on 16 vCPUs (AMD EPYC).", "r²SCAN single point with density of states (6 atoms, 196 k-points, 1,568-point k-mesh for the density of states): 17 s on 4 vCPUs (AMD EPYC).", "r²SCAN+SOC single point with density of states (6 atoms, 196 k-points, 1,568-point k-mesh for the density of states): 49 s on 16 vCPUs (AMD EPYC).", "r²SCAN+SOC single point with band energies (6 atoms, 196 k-points, bands at 11 k-points): 11 s on 16 vCPUs (AMD EPYC).", "Together these used 30 vCPU-minutes."]}}